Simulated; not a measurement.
{"material": "Pm-3m SrMg(100) on Fm-3m NbN(100)", "family": "joints between two conductors", "design": {"substrate": "NbN", "film": "SrMg", "fit": 1}, "method": "One abrupt interface between two stoichiometric slabs in vacuum, at 0 K, with the film strained to the substrate. Each crystal was relaxed beforehand in r²SCAN+rVV10 in VASP. The learned potential PET-MAD ranked its faces and endings, and with D3 chose the arrangement, and but for a ferromagnet set the film's thinning and inner displacements and each slab's far face, which DFT holds as they are. r²SCAN+rVV10 in our DFT code (PAW, 480 eV, dipole correction) relaxed up to 6 Å on each side of the interface, and the same atoms of each slab alone, for up to three pairs of endings. The values are those of the pair with the highest work of separation less what its two cuts cost in the potential.", "check_against_measurements": {"summary": "The works were compared with published values for 30 pairs. The 6 pairs of solid elements, whose values rest on estimated surface energies, were 0.27 J/m² off (root mean square), but the 24 of a metal on a carbide, nitride or boride, mostly measured as liquid drops and then raised by 28% (the median by which the solid metals' calculated surface energies exceed their liquids' measured surface tensions), were 1.3 J/m² too high on average, and their differences hardly beat predicting none (1.15 against 1.26 J/m²). The work functions of 41 faces, nearly all of elements, were 0.31 eV off, and 0.11 eV too low on average. Works between other compounds, and the distance, are unchecked. About a fifth of the library was added after this comparison: most of its magnets, ordered alloys and semimetals, every crystal of over 24 atoms, and those with Pr, Nd or a noble gas.", "properties": {"work of separation": {"bar": "missed, with an error in a change of 1.18 J/m², against a bar of 0.45 and 1.44 for predicting no change", "least_change_taken_as_resolved": "1.45 J/m²"}, "contact potential": {"bar": "missed, with an error in a change of 0.41 eV, against a bar of 0.30 and 0.82 for predicting no change", "least_change_taken_as_resolved": "0.45 eV"}}}, "known_limit": "Where a line on other endings gives only their values, their warnings weren't printed. Such an ending may have a field, charge in its bands, next to no gap or rearranged atoms, as about half of those in a test of junctions did.", "warnings": ["Nothing tests whether the two crystals would react, or whether this interface could be grown. Other faces, endings or oxygen contents can give very different values."], "caution": "Some of these results are doubtful; see the notes after them.", "substrate": {"formula": "NbN", "space_group": "Fm-3m", "lattice_lengths_A": [4.404, 4.404, 4.404], "face": "(100)", "cells_in_the_ending": 1, "outer_planes_before_relaxing": "NbN, NbN at 2.2 Å", "bare_work_function_eV": 3.19}, "film": {"formula": "SrMg", "space_group": "Pm-3m", "lattice_lengths_A": [4.179, 4.179, 4.179], "face": "(100)", "cells_in_the_ending": 1, "outer_planes_before_relaxing": "Mg, Sr at 2.1 Å", "bare_work_function_eV": 2.98}, "fit": "5 cells of SrMg(100) on 9 of NbN(100), with [02-1] along [011], in 87.3 Å² and 138 atoms; the film is strained by +0.0% and +0.0% in the plane and −0.3% along its normal", "values": {"work_of_separation_J_per_m2": 1.62, "shortest_distance_across_A": 2.08, "contact_potential_eV": -0.21}, "standard_errors": {}, "definitions": {"work_of_separation_J_per_m2": "The energy to part the interface into two relaxed slabs, with the film still strained.", "shortest_distance_across_A": "The shortest distance between an atom of the substrate and one of the film.", "contact_potential_eV": "The film's work function less the substrate's, on the bare faces that join."}, "search": ["the learned potential PET-MAD, with D3's dispersion, relaxed 32 placings of 2 pairs of endings, and has a work of separation of 1.55 J/m² for this one", "NbN ends, before relaxing and in one cell of its face, in NbN, NbN at 2.2 Å", "SrMg ends, before relaxing and in one cell of its face, in Mg, Sr at 2.1 Å"], "other_endings": ["in the same DFT with SrMg ending in Sr, Mg at 2.1 Å, which ranks 0.59 J/m² behind: contact potential −0.41 eV and work of separation 1.03 J/m²"], "bonding": "shortest distance across 2.08 Å (Mg–N, the film's atom first); contacts within 1.17 times their covalent radii and 0.7 Å of both atoms' shortest: Mg–N 5.7 per nm² at 2.08–2.18 Å, Sr–N 3.4 per nm² at 2.77–2.81 Å", "structure": {"cell_A": [[9.343, 0.0, 0.0], [0.0, 9.343, 0.0], [0.0, 0.0, 38.4]], "symbols": "Nb N Nb N Nb N Nb N Nb N Nb N Nb N Nb N Nb N Nb N Nb N Nb N Nb N Nb N Nb N Nb N Nb N Nb N Nb N Nb N Nb N Nb N Nb N Nb N Nb N Nb N Nb N Nb N Nb N Nb N Nb N Nb N Nb N Nb N Nb N Nb N Nb N Nb N Nb N Nb N Nb N Nb N Nb N Nb N Nb N Nb N Nb N Nb N Nb N Nb N Nb N Nb N Nb N Nb N Sr Mg Sr Mg Sr Mg Sr Mg Sr Mg Sr Mg Sr Mg Sr Mg Sr Mg Sr Mg Sr Mg Sr Mg Sr Mg Sr Mg Sr Mg", "substrate_atoms": 108, "positions_from_the_learned_potential_A": [[1.56, 1.56, 7.9], [0.01, 0.0, 7.63], [0.0, 0.0, 9.83], [1.56, 1.56, 10.01], [1.56, 1.56, 12.18], [0.0, -0.0, 12.18], [0.01, 0.23, 14.29], [1.58, 1.82, 14.45], [1.73, 1.78, 16.71], [0.16, 0.24, 16.53], [0.07, 0.12, 18.78], [1.59, 1.72, 18.95], [1.56, 4.67, 7.9], [0.01, 3.12, 7.63], [0.0, 3.12, 9.83], [1.56, 4.67, 10.01], [1.56, 4.67, 12.18], [0.0, 3.11, 12.18], [0.07, 3.42, 14.28], [1.8, 4.77, 14.42], [1.62, 4.74, 16.69], [0.03, 3.23, 16.51], [0.09, 3.28, 18.78], [1.64, 4.86, 18.83], [1.56, 7.79, 7.9], [0.01, 6.23, 7.63], [0.0, 6.23, 9.83], [1.56, 7.79, 10.01], [1.56, 7.79, 12.18], [0.0, 6.23, 12.18], [0.2, 6.3, 14.28], [1.63, 8.02, 14.43], [1.56, 7.95, 16.7], [0.09, 6.33, 16.53], [0.05, 6.43, 18.77], [1.68, 7.92, 18.86], [4.68, 1.56, 7.9], [3.12, 0.0, 7.63], [3.12, 0.0, 9.83], [4.67, 1.56, 10.01], [4.67, 1.56, 12.18], [3.11, -0.0, 12.18], [3.17, 0.32, 14.31], [4.94, 1.64, 14.37], [4.63, 1.7, 16.55], [3.18, 0.06, 16.5], [3.11, 0.24, 18.69], [4.8, 1.71, 18.69], [4.68, 4.67, 7.9], [3.12, 3.12, 7.63], [3.12, 3.12, 9.83], [4.67, 4.67, 10.01], [4.67, 4.67, 12.18], [3.11, 3.11, 12.18], [3.34, 3.19, 14.31], [4.76, 4.91, 14.46], [4.82, 4.92, 16.73], [3.28, 3.37, 16.52], [3.15, 3.23, 18.74], [4.75, 4.83, 18.96], [4.68, 7.79, 7.9], [3.12, 6.23, 7.63], [3.12, 6.23, 9.83], [4.67, 7.79, 10.01], [4.67, 7.79, 12.18], [3.11, 6.23, 12.18], [3.21, 6.46, 14.3], [4.72, 8.1, 14.34], [4.75, 7.8, 16.52], [3.1, 6.35, 16.5], [3.26, 6.34, 18.69], [4.76, 7.98, 18.65], [7.79, 1.56, 7.9], [6.24, 0.0, 7.63], [6.23, 0.0, 9.83], [7.79, 1.56, 10.01], [7.79, 1.56, 12.18], [6.23, -0.0, 12.18], [6.49, 0.1, 14.29], [7.87, 1.85, 14.41], [7.85, 1.62, 16.63], [6.24, 0.11, 16.48], [6.44, 0.14, 18.66], [7.86, 1.76, 18.8], [7.79, 4.67, 7.9], [6.24, 3.12, 7.63], [6.23, 3.12, 9.83], [7.79, 4.67, 10.01], [7.79, 4.67, 12.18], [6.23, 3.11, 12.18], [6.27, 3.36, 14.28], [7.81, 4.91, 14.48], [7.83, 4.82, 16.76], [6.28, 3.23, 16.52], [6.31, 3.41, 18.73], [7.9, 4.84, 19.02], [7.79, 7.79, 7.9], [6.24, 6.23, 7.63], [6.23, 6.23, 9.83], [7.79, 7.79, 10.01], [7.79, 7.79, 12.18], [6.23, 6.23, 12.18], [6.28, 6.52, 14.31], [8.01, 7.85, 14.48], [7.95, 8.0, 16.74], [6.42, 6.44, 16.55], [6.35, 6.37, 18.78], [7.87, 7.94, 19.0], [9.25, 4.32, 30.77], [8.32, 1.52, 28.7], [9.25, 4.33, 26.63], [8.47, 1.64, 24.33], [8.02, 4.76, 21.74], [7.74, 1.77, 20.92], [1.77, 0.59, 30.77], [0.84, 7.13, 28.7], [1.78, 0.59, 26.63], [1.23, 6.58, 23.91], [1.63, 1.63, 21.72], [1.82, 7.76, 21.01], [5.51, 2.46, 30.77], [4.58, 9.0, 28.7], [5.52, 2.46, 26.63], [5.82, 2.46, 23.38], [4.6, 4.99, 21.67], [4.82, 1.64, 20.81], [7.38, 8.06, 30.77], [6.45, 5.26, 28.7], [7.39, 8.07, 26.63], [6.4, 5.34, 24.7], [7.86, 8.12, 21.88], [4.76, 8.06, 20.72], [3.64, 6.19, 30.77], [2.71, 3.39, 28.7], [3.65, 6.2, 26.63], [2.75, 3.52, 24.43], [4.32, 8.75, 23.87], [1.63, 4.86, 20.95]], "relaxed_positions_A": [[1.56, 1.56, 7.9], [0.01, 0.0, 7.63], [0.0, 0.0, 9.83], [1.56, 1.56, 10.01], [1.56, 1.56, 12.18], [0.0, 0.0, 12.18], [-0.21, 0.01, 14.31], [1.37, 1.59, 14.42], [1.62, 1.56, 16.65], [0.02, 0.03, 16.52], [-0.06, -0.04, 18.73], [1.44, 1.58, 18.93], [1.56, 4.67, 7.9], [0.01, 3.12, 7.63], [0.0, 3.12, 9.83], [1.56, 4.67, 10.01], [1.56, 4.67, 12.18], [0.0, 3.11, 12.18], [0.0, 3.33, 14.32], [1.76, 4.67, 14.31], [1.43, 4.67, 16.47], [-0.02, 3.07, 16.54], [-0.06, 3.09, 18.72], [1.5, 4.7, 18.64], [1.56, 7.79, 7.9], [0.01, 6.23, 7.63], [0.0, 6.23, 9.83], [1.56, 7.79, 10.01], [1.56, 7.79, 12.18], [0.0, 6.23, 12.18], [-0.0, 6.04, 14.33], [1.54, 7.79, 14.32], [1.56, 7.88, 16.64], [-0.02, 6.27, 16.57], [-0.15, 6.27, 18.72], [1.54, 7.71, 18.81], [4.68, 1.56, 7.9], [3.12, 0.0, 7.63], [3.12, 0.0, 9.83], [4.67, 1.56, 10.01], [4.67, 1.56, 12.18], [3.11, 0.0, 12.18], [3.08, 0.21, 14.28], [4.83, 1.5, 14.37], [4.53, 1.56, 16.55], [3.17, -0.06, 16.47], [2.92, 0.08, 18.64], [4.69, 1.53, 18.68], [4.68, 4.67, 7.9], [3.12, 3.12, 7.63], [3.12, 3.12, 9.83], [4.67, 4.67, 10.01], [4.67, 4.67, 12.18], [3.11, 3.11, 12.18], [3.13, 2.91, 14.34], [4.61, 4.55, 14.45], [4.62, 4.74, 16.68], [3.08, 3.22, 16.53], [3.07, 3.04, 18.68], [4.64, 4.67, 18.95], [4.68, 7.79, 7.9], [3.12, 6.23, 7.63], [3.12, 6.23, 9.83], [4.67, 7.79, 10.01], [4.67, 7.79, 12.18], [3.11, 6.23, 12.18], [3.31, 6.24, 14.32], [4.67, 7.99, 14.33], [4.65, 7.65, 16.48], [2.97, 6.23, 16.48], [3.21, 6.17, 18.63], [4.65, 7.82, 18.65], [7.79, 1.56, 7.9], [6.24, 0.0, 7.63], [6.23, 0.0, 9.83], [7.79, 1.56, 10.01], [7.79, 1.56, 12.18], [6.23, 0.0, 12.18], [6.45, 0.02, 14.32], [7.83, 1.73, 14.41], [7.78, 1.53, 16.64], [6.15, -0.01, 16.5], [6.34, -0.07, 18.62], [7.7, 1.59, 18.84], [7.79, 4.67, 7.9], [6.24, 3.12, 7.63], [6.23, 3.12, 9.83], [7.79, 4.67, 10.01], [7.79, 4.67, 12.18], [6.23, 3.11, 12.18], [6.23, 3.17, 14.29], [7.65, 4.73, 14.49], [7.74, 4.64, 16.76], [6.16, 3.09, 16.57], [6.22, 3.29, 18.73], [7.82, 4.67, 19.11], [7.79, 7.79, 7.9], [6.24, 6.23, 7.63], [6.23, 6.23, 9.83], [7.79, 7.79, 10.01], [7.79, 7.79, 12.18], [6.23, 6.23, 12.18], [6.03, 6.24, 14.3], [7.78, 7.62, 14.44], [7.78, 7.79, 16.69], [6.26, 6.22, 16.57], [6.31, 6.19, 18.75], [7.76, 7.78, 19.06], [9.11, 4.2, 30.88], [8.18, 1.4, 28.81], [9.11, 4.21, 26.74], [8.45, 1.53, 24.43], [8.02, 4.55, 21.89], [7.63, 1.58, 20.94], [1.64, 0.46, 30.88], [0.7, 7.0, 28.81], [1.64, 0.47, 26.74], [1.13, 6.36, 23.97], [1.52, 1.51, 21.73], [1.66, 7.55, 20.98], [5.37, 2.33, 30.88], [4.44, 8.87, 28.81], [5.38, 2.34, 26.74], [5.79, 2.22, 23.42], [4.47, 4.79, 21.72], [4.71, 1.47, 20.8], [7.24, 7.94, 30.88], [6.31, 5.14, 28.81], [7.25, 7.94, 26.74], [6.24, 5.22, 24.75], [7.74, 8.02, 22.19], [4.63, 7.88, 20.73], [3.5, 6.07, 30.88], [2.57, 3.27, 28.81], [3.51, 6.07, 26.74], [2.57, 3.4, 24.53], [4.08, 8.57, 23.88], [1.53, 4.69, 20.76]], "largest_force_eV_per_A": 0.053}, "notes_on_the_results": {"warnings": ["The interface has rearranged, moving an atom of Mg in SrMg by 3.3 Å. The work includes that, and another search could end elsewhere."]}, "run_times": ["structure search with the learned potential PET-MAD and D3 (138 atoms): 244 s on 16 vCPUs (AMD EPYC).", "r²SCAN+rVV10 relaxation of a slab in our DFT code, 4 runs (108 to 138 atoms): 315 to 581 s each on 16 vCPUs (AMD EPYC).", "r²SCAN+rVV10 single point of a slab in our DFT code, 3 runs (108 to 138 atoms): 103 to 362 s each on 16 vCPUs (AMD EPYC).", "r²SCAN+rVV10 relaxation of a slab in our DFT code, 2 runs (30 atoms): 87 to 92 s each on 16 vCPUs (AMD EPYC).", "r²SCAN+rVV10 single point of a slab in our DFT code, 2 runs (30 atoms): 58 to 87 s each on 16 vCPUs (AMD EPYC)."]}